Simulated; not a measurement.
{"subject": "Diffusion of Ar along the Σ3 (112)[1-10] symmetric tilt boundary of Mo (bcc)", "series": ["Solutes and the host's own atoms diffusing along the Σ3 (112)[1-10] symmetric tilt boundary of Mo (bcc), in which the moving element changes", "Diffusion of Ar along grain boundaries of Mo (bcc), in which the boundary changes", "Diffusion of Ar along the Σ3 (112)[1-10] symmetric tilt boundary of metals, in which the host changes"], "method": "Plane-wave PAW r²SCAN, at a cutoff of 450 eV, with no spin–orbit coupling, zero-point energy, tunnelling or entropy. The periodic cell has 120 sites and one defect, 8.9 Å from its images. Its size is fixed, as are the atoms at its second boundary, 12.9 Å away. The perfect crystal's cell has 128 sites, and meshes that are about as dense. A learned potential proposed the defect's forms and the hops between them, some of several atoms at once, within about 4.5 Å of the boundary. An optimiser of ours then relaxed on r²SCAN's forces the forms that might be lowest, and the forms and saddles of the lowest routes, aiming at 0.03 eV/Å, on 6 k-points and with a Gaussian smearing of 0.25 eV. Those runs had no spin. It passed by those of the host's hops that the potential, corrected by the case's DFT results, put about 0.3 eV or more under their route's top. Hops in which atoms pass from site to site in a ring round the cell were left out. Each relaxed hop was traced from end to end, in steps that move no atom by more than about 1 Å, so a short one may have no points but its ends and its top. No frequencies were calculated. Each energy is a single point on 30 k-points, with a search for lower electronic states, extrapolated from a smearing of 0.15 eV. There the program solves a few k-points and interpolates to the rest, and the search's trials take a coarser mesh. The other methods are such single points on r²SCAN's deciding structures, on 30 k-points, scaled to their own volume of Mo: PBEsol (330 eV, lengths × 0.9932) and RPBE (330 eV, lengths × 1.008). Lengths, charges and moments are r²SCAN's. A route is a chain of hops that carries Ar on without end, at least partly along the named direction, and its migration barrier is its highest point over that defect's lowest form. A guest and its vacancy or extra atom travel together, within about half the cell's width, so routes on which they part are left out. Each activation energy counts from the lowest state in its own cell, so where the boundary binds the mover it can have a higher one than the crystal and still carry more. An activation energy adds the cost of forming that defect from the lowest state of Ar in the same cell, with the host's atoms taken from or given to the perfect crystal.", "known_errors": "In random cases without a gap, a second search, twice as hard and on another potential, changed the easiest direction's value by 0.03 eV on average (2% of the mean value), and by over 0.1 eV in 4 of 32, and the other direction's by 0.02 eV on average (1% of the mean value), and by over 0.1 eV in 3 of 32. In tests, mostly of metals' grain boundaries, a new search in a cell of about twice the area changed the easiest direction's value by 0.15 eV on average (8% of the mean value), and by over 0.1 eV in 7 of 12, and the other direction's by 0.13 eV on average (6% of the mean value), and by over 0.1 eV in 3 of 11. One ordered boundary or interface at 0 K isn't a real one, which is more disordered and has many routes.", "lab_check": "This sort missed its lab check, of activation energies in metals. Differences between guests in one metal were off by 0.41 eV, or 148% of their measured size. Differences between metals' self-diffusion were off by 0.50 eV, or 54% of their measured size. Most guests' measurements are of the triple product, which includes segregation, and were compared with the route's top over the guest in the perfect crystal. The median of three of our higher-energy boundaries stood for a polycrystal. Each was taken in its easiest direction, though a real polycrystal needs the harder ones too.", "clean_boundary": {"method": "r²SCAN", "crystal": "bcc", "sigma": 3, "disorientation_deg": 60.0, "energy_J_m2": 0.627, "excess_volume_A": 0.07, "work_of_separation_J_m2": 5.64, "roomiest_hole_radius_A": 1.95, "roomiest_hole_radius_in_the_bulk_A": 1.76, "repeat_in_coincidence_cells": 1, "found_by": "A search of 3,682 trials on interatomic potentials, ranked by the learned PET-MAD, varied the grains' slide, the boundary's number of atoms and its repeat, at the crystal's composition. r²SCAN relaxed the lowest candidates, and this is the lowest of those that ended soundly, or the simplest that ties with it."}, "in_the_perfect_crystal": [{"defect": "Ar on a site", "searched": {"PET-MAD": {"starts": 5, "forms": 1}, "r²SCAN": {"forms": 1}}, "forms": [{"form": "A", "Ar": {"neighbours_A": {"Mo": [2.77, 2.77, 2.77, 2.78, 2.78, 2.78, 2.78, 2.78, 3.2, 3.2, 3.2, 3.2, 3.2, 3.2]}, "next_atom_beyond_those_A": 4.46, "Voronoi_volume_A3": 16.5, "from_the_nearest_Mo_site_A": 0.0, "Bader_charge_e": -0.3}, "over_the_lowest_form_eV": {"r²SCAN": 0.0}}], "lowest_form_over_the_lowest_state_of_Ar_here_eV": {"r²SCAN": 0.0, "PBEsol": 0.0, "RPBE": 0.0}}, {"defect": "Ar in place of Mo, with one Mo vacancy", "searched": {"PET-MAD": {"starts": 25, "forms": 6, "paths": 12}, "r²SCAN": {"forms": 2, "paths": 1}}, "forms": [{"form": "A", "Ar": {"neighbours_A": {"Mo": [2.7, 2.7, 2.7, 2.7, 2.71, 2.71]}, "next_atom_beyond_those_A": 3.45, "Voronoi_volume_A3": 20.2, "from_the_nearest_Mo_site_A": 1.36, "Bader_charge_e": -0.22}, "emptiest_Mo_site_before_it_was_emptied": {"neighbours_A": {"Mo": [2.73, 2.73, 2.73, 2.73, 2.73, 2.73, 2.73, 2.73, 3.15, 3.15, 3.15, 3.15, 3.15, 3.15]}, "next_atom_beyond_those_A": 4.46, "Voronoi_volume_A3": 15.6}, "nearest_atom_to_that_site_now_A": 1.37, "Ar_to_that_A": 1.37, "over_the_lowest_form_eV": {"r²SCAN": 0.0}}, {"form": "B", "Ar": {"neighbours_A": {"Mo": [2.71, 2.72, 2.77, 2.78, 2.79, 2.79, 2.85, 2.85, 3.14, 3.15, 3.2, 3.2, 3.25, 3.26]}, "next_atom_beyond_those_A": 4.4, "Voronoi_volume_A3": 16.5, "from_the_nearest_Mo_site_A": 0.1, "Bader_charge_e": -0.29}, "emptiest_Mo_site_before_it_was_emptied": {"neighbours_A": {"Mo": [2.73, 2.73, 2.73, 2.73, 2.73, 2.73, 2.73, 2.73, 3.15, 3.15, 3.15, 3.15, 3.15, 3.15]}, "next_atom_beyond_those_A": 4.46, "Voronoi_volume_A3": 15.6}, "nearest_atom_to_that_site_now_A": 2.68, "Ar_to_that_A": 4.36, "over_the_lowest_form_eV": {"r²SCAN": 1.9}}], "lowest_form_over_the_lowest_state_of_Ar_here_eV": {"r²SCAN": 1.16, "PBEsol": 1.44, "RPBE": 1.12}, "main_hops": [{"hop": 1, "between_forms": ["A", "B"], "atoms_that_move_A": [["Mo", 2.7], ["Ar", 1.29]], "Ar_at_the_top": {"neighbours_A": {"Mo": [2.61, 2.62, 2.71, 2.75, 2.88, 2.93, 3.03, 3.04, 3.05, 3.05, 3.27]}, "next_atom_beyond_those_A": 3.46, "Voronoi_volume_A3": 17.3, "Bader_charge_e": -0.27}, "top_over_its_two_ends_eV": {"r²SCAN": [2.59, 0.7]}, "top_over_the_lowest_form_eV": {"r²SCAN": 2.59}}], "lowest_route_in_any_direction": {"hops_in_a_repeat": 4, "repeat_A": 3.15, "highest_hop": 1, "migration_barrier_eV": {"r²SCAN": 2.59, "PBEsol": 2.35, "RPBE": 2.33}}}, {"defect": "Ar as an interstitial, or on a site beside an interstitial Mo atom", "searched": {"PET-MAD": {"starts": 46, "forms": 4, "paths": 310}, "r²SCAN": {"forms": 1, "paths": 4, "further_tops_looked_at": 11}}, "forms": [{"form": "A", "Ar": {"neighbours_A": {"Mo": [2.21, 2.21, 2.21, 2.21]}, "next_atom_beyond_those_A": 2.91, "Voronoi_volume_A3": 13.0, "from_the_nearest_Mo_site_A": 1.76, "Bader_charge_e": -0.53}, "over_the_lowest_form_eV": {"r²SCAN": 0.0}}], "lowest_form_over_the_lowest_state_of_Ar_here_eV": {"r²SCAN": 4.26, "PBEsol": 4.33, "RPBE": 4.32}, "main_hops": [{"hop": 1, "between_forms": ["A", "A"], "atoms_that_move_A": [["Ar", 1.11]], "Ar_at_the_top": {"neighbours_A": {"Mo": [2.19, 2.19, 2.19, 2.46, 2.46]}, "next_atom_beyond_those_A": 2.98, "Voronoi_volume_A3": 13.1, "Bader_charge_e": -0.53}, "top_over_its_two_ends_eV": {"r²SCAN": [0.21, 0.21]}, "top_over_the_lowest_form_eV": {"r²SCAN": 0.21}}], "lowest_route_in_any_direction": {"hops_in_a_repeat": 4, "repeat_A": 3.15, "highest_hop": 1, "migration_barrier_eV": {"r²SCAN": 0.21, "PBEsol": 0.19, "RPBE": 0.2}}}], "at_the_boundary": [{"defect": "Ar on a site", "searched": {"PET-MAD": {"starts": 20, "forms": 4}, "r²SCAN": {"forms": 1}}, "forms": [{"form": "A", "Ar": {"height_A": 1.02, "neighbours_A": {"Mo": [2.48, 2.66, 2.68, 2.78, 2.85, 2.94, 2.95, 3.04, 3.17, 3.19]}, "next_atom_beyond_those_A": 3.29, "Voronoi_volume_A3": 17.0, "from_the_nearest_Mo_site_A": 0.34, "Bader_charge_e": -0.28}, "over_the_lowest_form_eV": {"r²SCAN": 0.0}}], "lowest_form_over_the_lowest_state_of_Ar_here_eV": {"r²SCAN": 0.0, "PBEsol": 0.0, "RPBE": 0.0}}, {"defect": "Ar in place of Mo, with one Mo vacancy", "searched": {"PET-MAD": {"starts": 111, "forms": 68, "paths": 287}, "r²SCAN": {"forms": 9, "paths": 7, "further_tops_looked_at": 4}}, "forms": [{"form": "A", "Ar": {"height_A": 0.0, "neighbours_A": {"Mo": [2.51, 2.51]}, "next_atom_beyond_those_A": 3.01, "Voronoi_volume_A3": 21.1, "from_the_nearest_Mo_site_A": 1.36, "Bader_charge_e": -0.2}, "emptiest_Mo_site_before_it_was_emptied": {"height_A": 1.36, "neighbours_A": {"Mo": [2.69, 2.71, 2.71, 2.72, 2.73, 2.73, 2.77, 2.77, 3.13, 3.14, 3.14, 3.17, 3.17]}, "next_atom_beyond_those_A": 3.85, "Voronoi_volume_A3": 15.9}, "nearest_atom_to_that_site_now_A": 1.36, "Ar_to_that_A": 1.36, "over_the_lowest_form_eV": {"r²SCAN": 0.0}}, {"form": "B", "Ar": {"height_A": 2.65, "neighbours_A": {"Mo": [2.59, 2.71, 2.71, 2.77, 2.77, 2.96, 3.16]}, "next_atom_beyond_those_A": 3.33, "Voronoi_volume_A3": 20.1, "from_the_nearest_Mo_site_A": 0.97, "Bader_charge_e": -0.23}, "emptiest_Mo_site_before_it_was_emptied": {"height_A": 2.61, "neighbours_A": {"Mo": [2.71, 2.71, 2.72, 2.73, 2.73, 2.73, 2.73, 2.76, 3.14, 3.14, 3.14, 3.14, 3.15, 3.19]}, "next_atom_beyond_those_A": 4.44, "Voronoi_volume_A3": 15.6}, "nearest_atom_to_that_site_now_A": 1.76, "Ar_to_that_A": 1.76, "over_the_lowest_form_eV": {"r²SCAN": 1.29}}, {"form": "C", "Ar": {"height_A": 0.96, "neighbours_A": {"Mo": [2.44, 2.62, 2.67, 2.79, 2.87, 2.95, 2.98, 3.08, 3.16]}, "next_atom_beyond_those_A": 3.18, "Voronoi_volume_A3": 16.9, "from_the_nearest_Mo_site_A": 0.41, "Bader_charge_e": -0.29}, "emptiest_Mo_site_before_it_was_emptied": {"height_A": 1.36, "neighbours_A": {"Mo": [2.69, 2.71, 2.71, 2.72, 2.73, 2.73, 2.77, 2.77, 3.13, 3.14, 3.14, 3.17, 3.17]}, "next_atom_beyond_those_A": 3.85, "Voronoi_volume_A3": 15.9}, "nearest_atom_to_that_site_now_A": 2.54, "Ar_to_that_A": 3.64, "over_the_lowest_form_eV": {"r²SCAN": 2.02}}, {"form": "D", "Ar": {"height_A": 0.89, "neighbours_A": {"Mo": [2.42, 2.58, 2.58, 2.59]}, "next_atom_beyond_those_A": 3.08, "Voronoi_volume_A3": 17.3, "from_the_nearest_Mo_site_A": 0.58, "Bader_charge_e": -0.29}, "emptiest_Mo_site_before_it_was_emptied": {"height_A": 1.36, "neighbours_A": {"Mo": [2.69, 2.71, 2.71, 2.72, 2.73, 2.73, 2.77, 2.77, 3.13, 3.14, 3.14, 3.17, 3.17]}, "next_atom_beyond_those_A": 3.85, "Voronoi_volume_A3": 15.9}, "nearest_atom_to_that_site_now_A": 2.64, "Ar_to_that_A": 3.27, "over_the_lowest_form_eV": {"r²SCAN": 2.05}}, {"form": "E", "Ar": {"height_A": 2.29, "neighbours_A": {"Mo": [2.49, 2.49, 2.61, 2.65]}, "next_atom_beyond_those_A": 2.99, "Voronoi_volume_A3": 17.0, "from_the_nearest_Mo_site_A": 0.53, "Bader_charge_e": -0.3}, "emptiest_Mo_site_before_it_was_emptied": {"height_A": 1.36, "neighbours_A": {"Mo": [2.69, 2.71, 2.71, 2.72, 2.73, 2.73, 2.77, 2.77, 3.13, 3.14, 3.14, 3.17, 3.17]}, "next_atom_beyond_those_A": 3.85, "Voronoi_volume_A3": 15.9}, "nearest_atom_to_that_site_now_A": 1.77, "Ar_to_that_A": 4.75, "host_atoms_well_off_their_sites": 1, "over_the_lowest_form_eV": {"r²SCAN": 2.62}}], "lowest_form_over_the_lowest_state_of_Ar_here_eV": {"r²SCAN": 0.71, "PBEsol": 0.93, "RPBE": 0.61}, "main_hops": [{"hop": 1, "between_forms": ["D", "C"], "atoms_that_move_A": [["Ar", 3.07]], "Ar_at_the_top": {"height_A": 0.02, "neighbours_A": {"Mo": [2.32, 2.34, 2.48, 2.49]}, "next_atom_beyond_those_A": 3.29, "Voronoi_volume_A3": 20.0, "Bader_charge_e": -0.28}, "top_over_its_two_ends_eV": {"r²SCAN": [0.77, 0.79]}, "top_over_the_lowest_form_eV": {"r²SCAN": 2.82}}, {"hop": 2, "between_forms": ["one that isn't listed", "one that isn't listed"], "atoms_that_move_A": [["Mo", 3.06], ["Ar", 1.09]], "Ar_at_the_top": {"height_A": 2.21, "neighbours_A": {"Mo": [2.52, 2.58, 2.61, 2.78, 2.86, 2.94, 3.06, 3.07, 3.08]}, "next_atom_beyond_those_A": 3.24, "Voronoi_volume_A3": 17.4, "Bader_charge_e": -0.3}, "top_over_the_lowest_form_eV": {"r²SCAN": 3.0}}, {"hop": 3, "between_forms": ["one that isn't listed", "one that isn't listed"], "atoms_that_move_A": [["Mo", 2.74], ["Ar", 1.26]], "Ar_at_the_top": {"height_A": 2.17, "neighbours_A": {"Mo": [2.51, 2.71, 2.75, 2.81, 2.84, 2.94, 2.95, 2.98, 3.15, 3.2, 3.24]}, "next_atom_beyond_those_A": 3.38, "Voronoi_volume_A3": 17.4, "Bader_charge_e": -0.27}, "top_over_the_lowest_form_eV": {"r²SCAN": 3.01}}, {"hop": 4, "between_forms": ["one that isn't listed", "one that isn't listed"], "atoms_that_move_A": [["Mo", 2.95], ["Ar", 1.6]], "Ar_at_the_top": {"height_A": 1.1, "neighbours_A": {"Mo": [2.52, 2.54, 2.59, 2.83, 2.87, 2.98, 3.02, 3.07]}, "next_atom_beyond_those_A": 3.19, "Voronoi_volume_A3": 17.4, "Bader_charge_e": -0.29}, "top_over_the_lowest_form_eV": {"r²SCAN": 3.06}}, {"hop": 5, "between_forms": ["B", "E"], "atoms_that_move_A": [["Mo", 2.53], ["Ar", 1.33]], "Ar_at_the_top": {"height_A": 2.4, "neighbours_A": {"Mo": [2.5, 2.7, 2.71, 2.86, 2.9, 2.93, 2.98, 3.03, 3.1, 3.16]}, "next_atom_beyond_those_A": 3.27, "Voronoi_volume_A3": 17.6, "Bader_charge_e": -0.26}, "top_over_its_two_ends_eV": {"r²SCAN": [1.82, 0.49]}, "top_over_the_lowest_form_eV": {"r²SCAN": 3.11}}], "lowest_route_along_[1-10]": {"hops_in_a_repeat": 10, "repeat_A": {"[1-10]": 4.46, "[11-1]": 0.0}, "highest_hop": 5, "migration_barrier_eV": {"r²SCAN": 3.11, "PBEsol": 2.81, "RPBE": 2.84}}, "lowest_route_along_[11-1]": {"hops_in_a_repeat": 3, "repeat_A": {"[1-10]": 0.0, "[11-1]": 2.73}, "highest_hop": 1, "migration_barrier_eV": {"r²SCAN": 2.82, "PBEsol": 2.81, "RPBE": 2.76}}}, {"defect": "Ar as an interstitial, or on a site beside an interstitial Mo atom", "searched": {"PET-MAD": {"starts": 133, "forms": 41, "paths": 956}, "r²SCAN": {"forms": 7, "paths": 16, "further_tops_looked_at": 34}}, "forms": [{"form": "A", "Ar": {"height_A": 0.0, "neighbours_A": {"Mo": [2.24, 2.29, 2.29, 2.29, 2.29]}, "next_atom_beyond_those_A": 2.87, "Voronoi_volume_A3": 12.6, "from_the_nearest_Mo_site_A": 1.7, "Bader_charge_e": -0.59}, "over_the_lowest_form_eV": {"r²SCAN": 0.0}}, {"form": "B", "Ar": {"height_A": 3.84, "neighbours_A": {"Mo": [2.24, 2.29, 2.29, 2.29, 2.29]}, "next_atom_beyond_those_A": 2.87, "Voronoi_volume_A3": 12.6, "from_the_nearest_Mo_site_A": 1.43, "Bader_charge_e": -0.59}, "host_atoms_well_off_their_sites": 11, "over_the_lowest_form_eV": {"r²SCAN": 0.1}}, {"form": "C", "Ar": {"height_A": 1.95, "neighbours_A": {"Mo": [2.24, 2.25, 2.28, 2.3]}, "next_atom_beyond_those_A": 2.73, "Voronoi_volume_A3": 13.7, "from_the_nearest_Mo_site_A": 1.34, "Bader_charge_e": -0.49}, "host_atoms_well_off_their_sites": 1, "over_the_lowest_form_eV": {"r²SCAN": 0.58}}, {"form": "D", "Ar": {"height_A": 0.66, "neighbours_A": {"Mo": [2.22, 2.22, 2.22, 2.33, 2.64]}, "next_atom_beyond_those_A": 3.0, "Voronoi_volume_A3": 13.4, "from_the_nearest_Mo_site_A": 1.57, "Bader_charge_e": -0.52}, "over_the_lowest_form_eV": {"r²SCAN": 0.82}}], "lowest_form_over_the_lowest_state_of_Ar_here_eV": {"r²SCAN": 3.08, "PBEsol": 2.99, "RPBE": 3.18}, "main_hops": [{"hop": 1, "between_forms": ["A", "C"], "atoms_that_move_A": [["Ar", 3.16], ["Mo", 1.21]], "Ar_at_the_top": {"height_A": 1.32, "neighbours_A": {"Mo": [2.22, 2.22, 2.27, 2.28]}, "next_atom_beyond_those_A": 2.72, "Voronoi_volume_A3": 13.1, "Bader_charge_e": -0.54}, "top_over_its_two_ends_eV": {"r²SCAN": [0.98, 0.39]}, "top_over_the_lowest_form_eV": {"r²SCAN": 0.98}}, {"hop": 2, "between_forms": ["A", "D"], "atoms_that_move_A": [["Ar", 2.57], ["Mo", 0.87]], "Ar_at_the_top": {"height_A": 0.86, "neighbours_A": {"Mo": [2.2, 2.22, 2.22, 2.45, 2.45]}, "next_atom_beyond_those_A": 2.95, "Voronoi_volume_A3": 13.3, "Bader_charge_e": -0.53}, "top_over_its_two_ends_eV": {"r²SCAN": [1.14, 0.32]}, "top_over_the_lowest_form_eV": {"r²SCAN": 1.14}}], "lowest_route_along_[1-10]": {"hops_in_a_repeat": 3, "repeat_A": {"[1-10]": 4.46, "[11-1]": 0.0}, "highest_hop": 2, "migration_barrier_eV": {"r²SCAN": 1.14, "PBEsol": 1.13, "RPBE": 1.02}}, "lowest_route_along_[11-1]": {"hops_in_a_repeat": 2, "repeat_A": {"[1-10]": 0.0, "[11-1]": 2.73}, "highest_hop": 1, "migration_barrier_eV": {"r²SCAN": 0.98, "PBEsol": 0.98, "RPBE": 0.86}}}], "result": {"in the perfect crystal": {"carried_in_r²SCAN_by": "Ar in place of Mo, with one Mo vacancy", "activation_energy_eV": {"r²SCAN": 3.76, "PBEsol": 3.79, "RPBE": 3.45}}, "along [1-10]": {"carried_in_r²SCAN_by": "Ar in place of Mo, with one Mo vacancy", "activation_energy_eV": {"r²SCAN": 3.82, "PBEsol": 3.74, "RPBE": 3.45}}, "along [11-1]": {"carried_in_r²SCAN_by": "Ar in place of Mo, with one Mo vacancy", "activation_energy_eV": {"r²SCAN": 3.53, "PBEsol": 3.73, "RPBE": 3.37}}, "segregation_energy_eV_negative_if_bound": {"r²SCAN": -0.74, "PBEsol": -0.54, "RPBE": -0.59}, "easiest_top_over_the_lowest_state_in_the_perfect_crystal_eV": {"r²SCAN": 2.78, "PBEsol": 3.2, "RPBE": 2.78}, "easiest_direction_less_the_perfect_crystal_eV": {"r²SCAN": -0.23, "PBEsol": -0.06, "RPBE": -0.08}, "agreement": "The methods agree on the sign. In r²SCAN, PBEsol and RPBE the activation energy is lower along the boundary. They span 0.17 eV, or 74% of the largest.", "with_the_segregation_energy_counted": {"about": "That difference plus the segregation energy is the change in the activation energy of the flux of Ar, while it's dilute and in equilibrium with the perfect crystal. A strongly bound one soon fills its sites, and then gains less.", "easiest_direction_less_the_perfect_crystal_eV": {"r²SCAN": -0.97, "PBEsol": -0.59, "RPBE": -0.67}, "agreement": "The methods agree on the sign. In r²SCAN, PBEsol and RPBE that flux has a lower activation energy along the boundary. They span 0.38 eV, or 39% of the largest."}, "log10_rates": {"about": "The common logarithm of (kT/h) exp(−E/kT), per second, with that activation energy as E. The prefactor is assumed, and entropies and correlation are left out, so it may be off by a few powers of ten.", "at_100_C": {"easiest direction": {"r²SCAN": -34.8, "PBEsol": -37.5, "RPBE": -32.6, "spread": 4.9}, "perfect crystal": {"r²SCAN": -37.9, "PBEsol": -38.3, "RPBE": -33.7, "spread": 4.6}}, "at_400_C": {"easiest direction": {"r²SCAN": -13.3, "PBEsol": -14.8, "RPBE": -12.1, "spread": 2.7}, "perfect crystal": {"r²SCAN": -15.0, "PBEsol": -15.2, "RPBE": -12.7, "spread": 2.5}}}}, "structures": {"of": "Ar in place of Mo, with one Mo vacancy, at the boundary, relaxed in r²SCAN", "cell_A": [[8.9117, 0.0, 0.0], [4.4559, 8.186, 0.0], [0.0, 0.0, 25.8702]], "boundary_at_z_A": 12.94, "symbols": "Mo Mo Mo Mo Mo Mo Mo Mo Mo Mo Mo Mo Mo Mo Mo Mo Mo Mo Mo Mo Mo Mo Mo Mo Mo Mo Mo Mo Mo Mo Mo Mo Mo Mo Mo Mo Mo Mo Mo Mo Mo Mo Mo Mo Mo Mo Mo Mo Mo Mo Mo Mo Mo Mo Mo Mo Mo Mo Mo Mo Mo Mo Mo Mo Mo Mo Mo Mo Mo Mo Mo Mo Mo Mo Mo Mo Mo Mo Mo Mo Mo Mo Mo Mo Mo Mo Mo Mo Mo Mo Mo Mo Mo Mo Mo Mo Mo Mo Mo Mo Mo Mo Mo Mo Mo Mo Mo Mo Mo Mo Mo Mo Mo Mo Mo Mo Mo Mo Ar", "lowest_form_A": [[2.23, 0.47, 0.0], [0.0, 2.27, 1.36], [0.0, 2.27, 24.51], [6.68, 0.47, 0.0], [4.46, 2.27, 1.36], [4.46, 2.27, 24.51], [6.68, 3.2, 0.0], [4.46, 5.0, 1.36], [4.46, 5.0, 24.51], [6.68, 5.92, 0.0], [4.46, 7.73, 1.36], [4.46, 7.73, 24.51], [11.14, 3.2, 0.0], [8.91, 5.0, 1.36], [8.91, 5.0, 24.51], [11.14, 5.92, 0.0], [8.91, 7.73, 1.36], [8.91, 7.73, 24.51], [2.23, 1.37, 2.62], [-0.0, 0.44, 3.91], [2.22, 2.27, 5.18], [-0.0, 1.36, 6.47], [2.23, 0.47, 7.77], [-0.0, 2.25, 9.09], [2.23, 1.36, 10.33], [2.29, 2.35, 12.94], [2.22, 1.36, 15.54], [-0.01, 2.25, 16.79], [2.23, 0.46, 18.1], [-0.0, 1.36, 19.4], [2.22, 2.27, 20.69], [-0.0, 0.44, 21.96], [2.23, 1.37, 23.26], [6.68, 1.37, 2.62], [4.46, 0.45, 3.9], [6.68, 2.27, 5.18], [4.45, 1.36, 6.48], [6.68, 0.46, 7.77], [4.45, 2.28, 9.06], [6.67, 1.36, 10.33], [4.45, 0.45, 11.57], [6.6, 2.35, 12.94], [4.45, 0.44, 14.3], [6.67, 1.36, 15.54], [4.45, 2.28, 16.82], [6.68, 0.46, 18.1], [4.45, 1.36, 19.39], [6.68, 2.27, 20.69], [4.45, 0.45, 21.97], [6.68, 1.37, 23.26], [6.68, 4.1, 2.61], [4.46, 3.18, 3.9], [6.68, 5.0, 5.18], [4.45, 4.09, 6.48], [6.69, 3.19, 7.76], [4.45, 5.0, 9.04], [6.69, 4.08, 10.31], [4.45, 3.22, 11.57], [6.66, 5.01, 12.94], [4.45, 3.21, 14.3], [6.69, 4.08, 15.56], [4.45, 5.0, 16.84], [6.69, 3.19, 18.11], [4.45, 4.09, 19.39], [6.68, 5.0, 20.69], [4.45, 3.17, 21.97], [6.68, 4.1, 23.26], [6.68, 6.83, 2.61], [4.45, 5.9, 3.9], [6.68, 7.73, 5.19], [4.45, 6.83, 6.49], [6.68, 5.92, 7.76], [4.45, 7.74, 9.08], [6.65, 6.82, 10.32], [4.45, 5.86, 11.54], [6.79, 7.67, 12.94], [4.45, 5.86, 14.32], [6.65, 6.82, 15.55], [4.45, 7.74, 16.79], [6.68, 5.92, 18.11], [4.45, 6.83, 19.39], [6.68, 7.73, 20.68], [4.45, 5.9, 21.97], [6.68, 6.83, 23.26], [11.14, 4.1, 2.61], [8.91, 3.18, 3.9], [11.14, 5.0, 5.18], [8.91, 4.09, 6.48], [11.13, 3.19, 7.76], [8.91, 5.02, 9.04], [11.12, 4.08, 10.31], [8.9, 3.24, 11.57], [11.14, 5.01, 12.94], [8.9, 3.24, 14.3], [11.12, 4.08, 15.56], [8.91, 5.02, 16.84], [11.13, 3.19, 18.11], [8.91, 4.09, 19.39], [11.14, 5.01, 20.69], [8.91, 3.18, 21.97], [11.14, 4.1, 23.26], [11.14, 6.83, 2.61], [8.91, 5.9, 3.9], [11.14, 7.73, 5.19], [8.91, 6.82, 6.47], [11.14, 5.92, 7.76], [8.91, 7.73, 9.05], [11.16, 6.82, 10.32], [8.9, 5.9, 11.58], [11.02, 7.68, 12.94], [8.9, 5.9, 14.3], [11.16, 6.82, 15.55], [8.91, 7.73, 16.82], [11.14, 5.92, 18.11], [8.91, 6.82, 19.4], [11.14, 7.73, 20.68], [8.91, 5.9, 21.97], [11.14, 6.83, 23.26], [-0.01, 0.41, 12.94]], "top_of_the_easiest_route_A": [[2.23, 0.47, 0.0], [0.0, 2.27, 1.36], [0.0, 2.27, 24.51], [6.68, 0.47, 0.0], [4.46, 2.27, 1.36], [4.46, 2.27, 24.51], [6.68, 3.2, 0.0], [4.46, 5.0, 1.36], [4.46, 5.0, 24.51], [6.68, 5.92, 0.0], [4.46, 7.73, 1.36], [4.46, 7.73, 24.51], [11.14, 3.2, 0.0], [8.91, 5.0, 1.36], [8.91, 5.0, 24.51], [11.14, 5.92, 0.0], [8.91, 7.73, 1.36], [8.91, 7.73, 24.51], [2.23, 1.34, 2.61], [-0.0, 0.4, 3.9], [2.22, 2.2, 5.17], [-0.0, 1.27, 6.46], [2.22, 0.36, 7.75], [-0.0, 2.11, 9.06], [2.2, 1.21, 10.31], [2.23, 2.25, 12.89], [-0.01, 0.91, 14.39], [2.23, 1.5, 15.56], [-0.0, 2.44, 16.87], [2.21, 0.57, 18.12], [-0.0, 1.45, 19.4], [2.23, 2.34, 20.69], [-0.0, 0.5, 21.97], [2.23, 1.4, 23.26], [6.68, 1.34, 2.61], [4.46, 0.4, 3.9], [6.68, 2.2, 5.17], [4.45, 1.27, 6.46], [6.68, 0.36, 7.75], [4.45, 2.13, 9.02], [6.7, 1.21, 10.32], [4.45, 0.32, 11.56], [6.66, 2.25, 12.88], [4.45, 0.62, 14.28], [6.66, 1.51, 15.56], [4.45, 2.4, 16.82], [6.69, 0.57, 18.12], [4.45, 1.45, 19.4], [6.68, 2.34, 20.69], [4.45, 0.49, 21.97], [6.68, 1.4, 23.26], [6.68, 4.08, 2.61], [4.46, 3.13, 3.9], [6.68, 4.94, 5.17], [4.45, 4.0, 6.45], [6.69, 3.08, 7.74], [4.45, 4.85, 9.0], [6.72, 3.92, 10.29], [4.45, 3.01, 11.56], [6.71, 4.89, 12.88], [4.45, 3.39, 14.27], [6.64, 4.23, 15.53], [4.45, 5.15, 16.79], [6.67, 3.3, 18.11], [4.45, 4.19, 19.39], [6.68, 5.07, 20.68], [4.45, 3.22, 21.97], [6.68, 4.13, 23.26], [6.68, 6.8, 2.61], [4.45, 5.86, 3.89], [6.68, 7.66, 5.17], [4.45, 6.74, 6.48], [6.68, 5.81, 7.74], [4.45, 7.59, 9.08], [6.68, 6.7, 10.29], [4.45, 5.51, 11.43], [6.9, 7.73, 12.94], [6.68, 6.94, 15.55], [4.45, 7.84, 16.81], [6.68, 6.02, 18.1], [4.45, 6.91, 19.4], [6.68, 7.79, 20.69], [4.45, 5.95, 21.97], [6.68, 6.85, 23.26], [11.14, 4.07, 2.61], [8.91, 3.13, 3.89], [11.14, 4.94, 5.17], [8.91, 4.0, 6.47], [11.13, 3.08, 7.74], [8.91, 4.88, 9.03], [11.1, 3.92, 10.29], [8.9, 3.02, 11.57], [11.09, 4.89, 12.88], [8.9, 3.4, 14.28], [11.17, 4.23, 15.53], [8.91, 5.12, 16.84], [11.14, 3.3, 18.11], [8.91, 4.19, 19.42], [11.14, 5.07, 20.68], [8.91, 3.22, 21.97], [11.14, 4.13, 23.26], [11.14, 6.8, 2.61], [8.91, 5.86, 3.9], [11.14, 7.66, 5.18], [8.91, 6.73, 6.46], [11.14, 5.81, 7.74], [8.91, 7.6, 9.03], [11.13, 6.7, 10.29], [8.9, 5.74, 11.61], [10.92, 7.73, 12.95], [8.9, 6.06, 14.35], [11.13, 6.94, 15.55], [8.91, 7.86, 16.82], [11.13, 6.02, 18.1], [8.91, 6.91, 19.4], [11.14, 7.8, 20.69], [8.91, 5.95, 21.97], [11.14, 6.85, 23.26], [-0.0, -0.91, 12.96]]}, "run_times": ["search for forms and paths on the learned potential PET-MAD, 35 runs (119 to 129 atoms): 1 to 3,125 s each on 8 vCPUs (AMD EPYC 9755).", "search for forms and paths on the learned potential PET-MAD, 2 runs (119 to 121 atoms): 1,128 to 3,391 s each on 16 vCPUs (AMD EPYC 9755, Intel Xeon 6975P-C).", "force constants on the learned potential PET-MAD, from which DFT's optimiser starts, 18 runs (119 to 121 atoms): 41 to 117 s each on 8 vCPUs (AMD EPYC 9755).", "r²SCAN relaxations of forms, paths and saddles in the DFT code, 25 runs (119 to 121 atoms): 15 to 191 s each on one H100.", "r²SCAN single point, with a search for lower electronic states, in the DFT code, 23 runs (119 to 129 atoms): 31 to 51 s each on one H100.", "PBEsol stresses of the perfect crystal, for its lattice, in the DFT code (1 atoms): 5 s on 16 vCPUs (AMD EPYC).", "PBEsol single point, with a search for lower electronic states, in the DFT code, 14 runs (119 to 129 atoms): 20 to 30 s each on one H100.", "RPBE stresses of the perfect crystal, for its lattice, in the DFT code (1 atoms): 4 s on 16 vCPUs (AMD EPYC).", "RPBE single point, with a search for lower electronic states, in the DFT code, 14 runs (119 to 129 atoms): 16 to 24 s each on one H100.", "r²SCAN single point, with a search for lower electronic states, in the DFT code (120 atoms): 39 s on one H200.", "r²SCAN relaxations of forms, paths and saddles in the DFT code, 16 runs (127 to 129 atoms): 251 to 1,438 s each on 8 vCPUs (AMD EPYC 9755).", "r²SCAN relaxations of forms, paths and saddles in the DFT code, in which at least one calculation stopped for want of memory: 308 s on 8 vCPUs (AMD EPYC 9755).", "r²SCAN relaxations of forms, paths and saddles in the DFT code (129 atoms): 1,036 s on 16 vCPUs (Intel Xeon 6975P-C).", "r²SCAN single point, with a search for lower electronic states, in the DFT code (128 atoms): 265 s on 16 vCPUs (AMD EPYC).", "PBEsol single point, with a search for lower electronic states, in the DFT code (128 atoms): 200 s on 16 vCPUs (AMD EPYC).", "RPBE single point, with a search for lower electronic states, in the DFT code (128 atoms): 136 s on 16 vCPUs (AMD EPYC)."]}